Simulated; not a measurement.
{"formula": "BiSiSe3", "space_group": "R-3", "property": "surface energy and band edges", "of": {"face": "(0 0 0 1)", "termination": "3 Se, with Si at 0.72 Å beneath it as cut"}, "method": {"name": "r²SCAN+rVV10 on a slab, with HSE06 for the band edges that are marked so", "program": "dft", "known_error": "In our tests on ten faces, ionisation energies were on average 0.4 eV off in HSE06 and 0.8 in r²SCAN, and up to 1.1 and 1.7 too low (MgO), and seven faces' affinities 0.3 and 0.4 eV off on average, and up to 0.9 and 1.2; the surface energy is untested."}, "notes": ["Layers, chains or molecules can stay where the learned potential left them, with forces under the limit, so the outer atoms' moves are unsure.", "The cut breaks no bond between nearest neighbours.", "The slab is bare and stoichiometric. A learned potential (PET-OMat) chose its cut and starting positions, from which r²SCAN+rVV10 relaxed it, with its middle held. A reconstruction may have been missed.", "The remaining notes are on the crystal's structure and ground state.", "The ground state's two gaps alone don't show whether spin–orbit coupling has inverted the bands.", "Without spin–orbit coupling, the gap in r²SCAN+rVV10 of a compound of Pb, Bi or Po can be far wider than the real one, as it is in PbTe and Bi₂Te₃.", "With spin–orbit coupling a gap in r²SCAN+rVV10 is usually too narrow, unless the bands are inverted, so it needn't be nearer the real one than the gap without."], "caution": "Some of these results are doubtful; see the notes after them.", "structure": {"cell": {"a": 6.797, "c": 20.546}, "sites": [["Bi", "6c", 0, 0, 0.1671], ["Si", "6c", 0, 0, 0.4442], ["Se", "18f", 0.0018, 0.3207, 0.5908]], "relaxed_in": "r²SCAN+rVV10", "starting_structure": "a guess, made by putting other elements into another crystal's structure, and relaxing or resizing it with learned potentials", "slab": {"atoms": 30, "thickness_A": 20.5, "surface_cell": {"a": 6.8, "b": 6.8, "gamma": 120.0}}}, "values": {"surface_energy_J_per_m2": 0.13, "cleavage_energy_meV_per_A2": 16.8, "ionisation_energy_eV": 5.41, "electron_affinity_eV": 4.36, "ionisation_energy_hse06_eV": 5.58, "electron_affinity_hse06_eV": 4.27, "gap_at_face_eV": 1.04, "tensile_surface_stress_averaged_over_directions_N_per_m": 0.1, "outer_atoms_move_out_from_slab_middle_A": {"Se": 0.01}}, "ground_state": {"method": "r²SCAN+rVV10", "program": "dft", "energy_above_hull_meV_per_atom": 0, "magnetic_order": "none"}, "notes_on_the_results": {"notes": ["The values leave out spin–orbit coupling, which takes the crystal's gap from 1.04 to 0.52 eV, and can move both band edges. If it inverts the bands, the real face may have states that cross the gap."]}, "run_times": {"this_property": ["The learned potential PET-OMat, first guess at the structure, which DFT may not use (10 atoms): 10 s on 4 vCPUs (AMD EPYC).", "The learned potential PET-OMat, screening and relaxations of candidate slabs, 2 runs (at most 128 atoms): 1.8 min (1 face) and 3.6 min (14 faces) on 16 vCPUs (AMD EPYC).", "r²SCAN+rVV10 relaxation in a fixed cell, 4 runs (cell with vacuum): from 11 s (30 atoms, 9 k-points, 2 steps) to 86 s (70 atoms, 6 k-points, 6 steps) on 16 vCPUs (AMD EPYC), summing to 2.7 min.", "r²SCAN+rVV10 single point, 5 runs: from 9 s (10 atoms, 36 k-points) to 24 s (30 atoms, 9 k-points, cell with vacuum) on 4 vCPUs (AMD EPYC), summing to 77 s.", "r²SCAN+rVV10 single point, 3 runs (cell with vacuum): from 20 s (50 atoms, 2 k-points) to 48 s (70 atoms, 6 k-points) on 16 vCPUs (AMD EPYC), summing to 1.8 min.", "r²SCAN+rVV10 single point with band energies, 2 runs (cell with vacuum): 15 s (30 atoms, 9 k-points, bands at 8 k-points) and 1.9 min (70 atoms, 6 k-points, bands at 17 k-points) on 16 vCPUs (AMD EPYC).", "r²SCAN+rVV10 single point with band energies, 2 runs (10 atoms, bands at 1 k-point): 7 s (25 k-points) and 8 s (4×4×4 k-mesh) on 4 vCPUs (AMD EPYC).", "HSE06 single point with band energies (10 atoms, 4×4×4 k-mesh, bands at 1 k-point): 30 s on 16 vCPUs (AMD EPYC).", "HSE06 single point (20 atoms, 4 k-points, cell with vacuum): 69 s on 16 vCPUs (AMD EPYC).", "HSE06 single point (50 atoms, 2 k-points, cell with vacuum): 32 min on 32 vCPUs (AMD EPYC).", "Together these used 21 vCPU-hours.", "These runs were for 2 cuts of its faces together."]}}